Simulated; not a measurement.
{"formula": "LiMg2RuH7", "space_group": "P6_3/mmc", "property": "point defect", "of": {"defect": "Tb on Li's site"}, "method": {"name": "HSE06 supercell at one k-point, with the atoms held where r²SCAN left them after a search in PBEsol, and corrected for its size, with the 4f electrons of Tb held in the core, as many as Tb³⁺ has", "program": "VASP 6.6.1, with our DFT code for the band gap and the permittivities, and pydefect 0.10.1 for the correction", "known_error": "This sort of defect wasn't checked systematically, but donors' levels deeper than 0.1 eV were 0.3 eV from measured ones on average, and anion vacancies' 0.5 eV; any level at which the 4f shell of Tb gains or loses an electron is missing, and so is any charge that needs one."}, "notes": ["Charges from +2 to −2 were calculated, in a supercell of 88 atoms whose images lie 9.4 Å apart. There, at one mean-value k-point, away from Γ, VASP relaxed 19 defect structures with PBEsol, and then, with r²SCAN, the best at each charge that the defect held. A relaxation stops, often at its first step in the second functional, once it is predicted to gain under 4 meV more in the first or 8 meV in the second, and that gain is counted. One that runs out of steps may have up to 50 meV left. The size correction (after Kumagai and Oba) uses a static permittivity of 6 to 22 by axis.", "Each charge's spin was chosen at a k-point that splits degenerate levels, and in PBEsol unless another came close there, so a higher one may be the true one. Only the nearest neighbours are listed, so longer bonds may be left out.", "In such a compound of Ru, HSE06's gap may be too wide as well as too narrow, and the levels' depths err with it.", "The remaining notes are on the crystal's structure and ground state.", "The gap in r²SCAN is typically 20 to 30% too narrow, by our tests."], "caution": "Some of these results are doubtful; see the notes after them.", "structure": {"cell": {"a": 4.676, "c": 10.605}, "sites": [["Li", "2b", 0, 0, 0.25], ["Mg", "4f", "1/3", "2/3", 0.0755], ["Ru", "2a", 0, 0, 0], ["H", "2c", "1/3", "2/3", 0.25], ["H", "12k", 0.1658, 0.3316, 0.5951]], "relaxed_in": "r²SCAN", "starting_structure": "a measured one, of the deuterated compound, from the Crystallography Open Database"}, "values": {"host_band_gap_eV": 4.54, "stable_charges": [2, 1, 0], "transition_levels": [{"charges": "+2/+1", "above_valence_band_eV": 3.68, "below_conduction_band_eV": 0.86}, {"charges": "+1/0", "above_valence_band_eV": 3.94, "below_conduction_band_eV": 0.6}]}, "ground_state": {"method": "r²SCAN", "program": "our DFT code", "energy_above_hull_meV_per_atom": 0, "magnetic_order": "none"}, "notes_on_the_results": {"notes": ["VASP then ran HSE06 on five of the defect's structures and on the perfect cell, with the atoms held. Those are the states that were stable in r²SCAN or might become so, and the hybrid hasn't tested any other charge. The valence-band top is the perfect cell's highest level, moved by r²SCAN's step from its k-point to the true top, and the gap of 4.5 eV is HSE06's by our DFT code.", "A carrier is widely spread in the hybrid. In so small a cell its exchange with itself and the size correction then make its level too deep, so that isn't settled.", "A charge of −1 or −2 isn't counted, since its last carriers are probably the band's own, which only so small a cell holds near the defect.", "As the Fermi level rises through the gap, the defect's charge seems to go from +2 to +1, then 0, then −1, then −2. (+2/+1) lies 3.68 eV above the valence-band top and 0.86 eV below the conduction-band bottom. (+1/0) lies 3.94 eV above the valence-band top and 0.60 eV below the conduction-band bottom. (0/−1) isn't settled, and came out 4.30 eV above the valence-band top and 0.25 eV below the conduction-band bottom. (−1/−2) isn't settled, and came out 4.42 eV above the valence-band top and 0.12 eV below the conduction-band bottom.", "Counting from the valence-band top, the study from r²SCAN's energies, in the same gap, has (+2/+1) at 3.66 eV; (+1/0) at 4.25 eV. Not all of that study's levels are settled.", "At a charge of +2, it has 9 H at 2.20 to 2.32 Å, where Li had 6 H at 2.12 Å. At a charge of +1, with one unpaired electron and 43% of the atoms' spin on one Tb, it has 9 H at 2.22 to 2.31 Å, where Li had 6 H at 2.12 Å. At a charge of 0, with two unpaired electrons and 36% of the atoms' spin on one Tb, it has 9 H at 2.22 to 2.29 Å, where Li had 6 H at 2.12 Å. At a charge of −1, with one unpaired electron and 32% of the atoms' spin on one Tb, it has 9 H at 2.22 to 2.29 Å, where Li had 6 H at 2.12 Å. At a charge of −2, it has 9 H at 2.22 to 2.27 Å, where Li had 6 H at 2.12 Å.", "At a charge of −1 and −2 a carrier has a wide orbital, which in so small a cell gains up to 0.16 eV too much by exchange with itself, so it may be bound that much less.", "The 4f electrons of Tb are held in the core, so any band edge, level or trapping that they would bring is left out. This method has missed carriers that trap themselves on low-spin Co in its oxides, so it may miss one on Ru here, and a level near a band edge may in truth be deeper. That near the conduction-band bottom, and at so high a charge, (−1/−2) may not lie in the gap at all, given the error of the correction for the cell's size."]}, "run_times": {"this_property": ["Our DFT code, r²SCAN single point (22 atoms, 75 k-points): 7 s on 4 vCPUs (Intel Xeon).", "Our DFT code, HSE06 single point with band energies (22 atoms, 32 k-points, bands at 1 k-point): 15 s on 16 vCPUs (Intel Xeon).", "Our DFT code, r²SCAN single point with band energies (22 atoms, 108 k-points, bands at 4 k-points): 9 s on 4 vCPUs (Intel Xeon).", "Our DFT code, r²SCAN DFPT Γ-point phonons, permittivity and Born charges with their ground state (22 atoms, 75 k-points, further k-points of its own for the field's response): 27 s on 16 vCPUs (AMD EPYC).", "pydefect, finite-size charge corrections, 20 runs: 2 to 4 s each on 4 vCPUs (AMD EPYC), summing to 63 s.", "Its runs, timed or not, include those on the perfect crystal, and the semilocal search for the defect's structures."]}}